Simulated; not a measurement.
{"series": "A free film of rutile (P4₂/mnm) SnO2 with (001) faces, at its crystal's own lattice, bare", "what_changes": "the thickness", "about": "These values are gathered from the members' own records, and the series may have further members that aren't given here. A pair of members is compared in the methods that have both. The methods disagree on it if two put it in opposite orders, each by more than any stated margin, and it's otherwise too close to tell if one is within that margin. Signs are counted likewise. A percentage is null where the mean size is within the margin. Agreement between methods doesn't show that they're right.", "quantities": [{"quantity": "the mean surface energy of its two faces, in J/m²", "methods_and_checks": ["Single points, in VASP unless another code is named, on r²SCAN+rVV10 structures that the learned potential PET-MAD searched, at 0 K with static nuclei. One-shot HSE06 is HSE06's energy and levels on r²SCAN+rVV10's orbitals, without self-consistency. r²SCAN+rVV10's bare surface energies, as means over Wulff shapes, against 17 measured on oxides, nearly all by calorimetry on powders: 28% off on average (our mark is 25%), and 7 are too large in size; the changes between them are 79% off (mark 50%), and 37 of 49 go the right way. This missed our marks. The measurements disagree too: monoclinic ZrO2 has 3.45 J/m² by its heat of solution (Radha et al., 2009), and 1.93 by that of adsorbing water (Drazin and Castro, 2015). r²SCAN+rVV10's shifts of the outer atoms, against 18 from diffraction on TiO2, Al2O3, MgO and ZnO: 64% off on average (our mark is 40%), and 12 are too large in size; 16 of 18 have the right sign. This missed our marks. A search with twice the effort, from another seed, found a lower form, by over 0.02 J/m², in 0 of 40 bare films that keep their phase. The largest gain was 0.00 J/m², or 0% of their mean surface energy. The records give the forms so found, but a film with no such start may have missed as much."], "members": [{"member": "3 layers", "r²SCAN+rVV10": 2.493, "r²SCAN": 2.302, "PBEsol": 2.14, "LDA": 2.399, "one-shot HSE06": 2.23, "HSE06": 2.209}, {"member": "5 layers", "r²SCAN+rVV10": 2.414, "r²SCAN": 2.211, "PBEsol": 2.053, "LDA": 2.309, "one-shot HSE06": 2.129, "HSE06": 2.11}, {"member": "7 layers", "r²SCAN+rVV10": 2.373, "r²SCAN": 2.167, "PBEsol": 2.011, "LDA": 2.266, "one-shot HSE06": 2.081, "HSE06": 2.063}, {"member": "8 layers", "r²SCAN+rVV10": 2.336, "r²SCAN": 2.129, "PBEsol": 1.971, "LDA": 2.226, "one-shot HSE06": 2.041}, {"member": "10 layers", "r²SCAN+rVV10": 2.346, "r²SCAN": 2.138, "PBEsol": 1.981, "LDA": 2.235, "one-shot HSE06": 2.049}, {"member": "11 layers", "r²SCAN+rVV10": 2.354, "r²SCAN": 2.145, "PBEsol": 1.987, "LDA": 2.244, "one-shot HSE06": 2.059}, {"member": "16 layers", "r²SCAN+rVV10": 2.349, "r²SCAN": 2.14, "PBEsol": 1.983, "LDA": 2.239, "one-shot HSE06": 2.052}], "agreement": {"margin": 0.02, "all methods": {"on_each_member's_sign": {"agree": 7, "disagree": 0}, "on_each_pair's_order": {"agree": 14, "disagree": 0, "too_close_to_tell": 7}}, "r²SCAN against r²SCAN+rVV10": {"on_each_member's_sign": {"agree": 7, "disagree": 0}, "on_each_pair's_order": {"agree": 14, "disagree": 0, "too_close_to_tell": 7}, "mean_difference": -0.205, "mean_absolute_difference_as_percent_of_the_mean_size": 8.6, "mean_absolute_difference_in_changes_between_members_as_percent_of_their_mean_size": 10.8}, "PBEsol against r²SCAN+rVV10": {"on_each_member's_sign": {"agree": 7, "disagree": 0}, "on_each_pair's_order": {"agree": 14, "disagree": 0, "too_close_to_tell": 7}, "mean_difference": -0.363, "mean_absolute_difference_as_percent_of_the_mean_size": 15.2, "mean_absolute_difference_in_changes_between_members_as_percent_of_their_mean_size": 8.7}, "LDA against r²SCAN+rVV10": {"on_each_member's_sign": {"agree": 7, "disagree": 0}, "on_each_pair's_order": {"agree": 14, "disagree": 0, "too_close_to_tell": 7}, "mean_difference": -0.107, "mean_absolute_difference_as_percent_of_the_mean_size": 4.5, "mean_absolute_difference_in_changes_between_members_as_percent_of_their_mean_size": 10.1}, "one-shot HSE06 against r²SCAN+rVV10": {"on_each_member's_sign": {"agree": 7, "disagree": 0}, "on_each_pair's_order": {"agree": 14, "disagree": 0, "too_close_to_tell": 7}, "mean_difference": -0.289, "mean_absolute_difference_as_percent_of_the_mean_size": 12.1, "mean_absolute_difference_in_changes_between_members_as_percent_of_their_mean_size": 20.4}, "HSE06 against r²SCAN+rVV10": {"on_each_member's_sign": {"agree": 3, "disagree": 0}, "on_each_pair's_order": {"agree": 3, "disagree": 0}, "mean_difference": -0.299, "mean_absolute_difference_as_percent_of_the_mean_size": 12.3, "mean_absolute_difference_in_changes_between_members_as_percent_of_their_mean_size": 21.7}}}, {"quantity": "the film's energy over the compound's usual crystal, in meV per cation", "methods_and_checks": ["Single points, in VASP unless another code is named, on r²SCAN+rVV10 structures that the learned potential PET-MAD searched, at 0 K with static nuclei. One-shot HSE06 is HSE06's energy and levels on r²SCAN+rVV10's orbitals, without self-consistency. r²SCAN+rVV10's bare surface energies, as means over Wulff shapes, against 17 measured on oxides, nearly all by calorimetry on powders: 28% off on average (our mark is 25%), and 7 are too large in size; the changes between them are 79% off (mark 50%), and 37 of 49 go the right way. This missed our marks. The measurements disagree too: monoclinic ZrO2 has 3.45 J/m² by its heat of solution (Radha et al., 2009), and 1.93 by that of adsorbing water (Drazin and Castro, 2015). r²SCAN+rVV10's shifts of the outer atoms, against 18 from diffraction on TiO2, Al2O3, MgO and ZnO: 64% off on average (our mark is 40%), and 12 are too large in size; 16 of 18 have the right sign. This missed our marks. A search with twice the effort, from another seed, found a lower form, by over 0.02 J/m², in 0 of 40 bare films that keep their phase. The largest gain was 0.00 J/m², or 0% of their mean surface energy. The records give the forms so found, but a film with no such start may have missed as much."], "members": [{"member": "3 layers", "r²SCAN+rVV10": 2338.4, "r²SCAN": 2159.2, "PBEsol": 2007.6, "LDA": 2249.8, "one-shot HSE06": 2091.8, "HSE06": 2072.2}, {"member": "5 layers", "r²SCAN+rVV10": 1358.3, "r²SCAN": 1244.1, "PBEsol": 1155.4, "LDA": 1299.7, "one-shot HSE06": 1198.3, "HSE06": 1187.7}, {"member": "7 layers", "r²SCAN+rVV10": 954.1, "r²SCAN": 871.2, "PBEsol": 808.4, "LDA": 910.8, "one-shot HSE06": 836.5, "HSE06": 829.2}, {"member": "8 layers", "r²SCAN+rVV10": 821.6, "r²SCAN": 748.9, "PBEsol": 693.3, "LDA": 782.9, "one-shot HSE06": 717.8}, {"member": "10 layers", "r²SCAN+rVV10": 660.1, "r²SCAN": 601.7, "PBEsol": 557.4, "LDA": 628.9, "one-shot HSE06": 576.5}, {"member": "11 layers", "r²SCAN+rVV10": 602.2, "r²SCAN": 548.8, "PBEsol": 508.4, "LDA": 574.2, "one-shot HSE06": 526.6}, {"member": "16 layers", "r²SCAN+rVV10": 413.2, "r²SCAN": 376.4, "PBEsol": 348.8, "LDA": 393.8, "one-shot HSE06": 360.8}], "agreement": {"margin": 3.0, "all methods": {"on_each_member's_sign": {"agree": 7, "disagree": 0}, "on_each_pair's_order": {"agree": 21, "disagree": 0}}, "r²SCAN against r²SCAN+rVV10": {"on_each_member's_sign": {"agree": 7, "disagree": 0}, "on_each_pair's_order": {"agree": 21, "disagree": 0}, "mean_difference": -85.4, "mean_absolute_difference_as_percent_of_the_mean_size": 8.4, "mean_absolute_difference_in_changes_between_members_as_percent_of_their_mean_size": 7.6}, "PBEsol against r²SCAN+rVV10": {"on_each_member's_sign": {"agree": 7, "disagree": 0}, "on_each_pair's_order": {"agree": 21, "disagree": 0}, "mean_difference": -153.0, "mean_absolute_difference_as_percent_of_the_mean_size": 14.9, "mean_absolute_difference_in_changes_between_members_as_percent_of_their_mean_size": 14.0}, "LDA against r²SCAN+rVV10": {"on_each_member's_sign": {"agree": 7, "disagree": 0}, "on_each_pair's_order": {"agree": 21, "disagree": 0}, "mean_difference": -44.0, "mean_absolute_difference_as_percent_of_the_mean_size": 4.3, "mean_absolute_difference_in_changes_between_members_as_percent_of_their_mean_size": 3.7}, "one-shot HSE06 against r²SCAN+rVV10": {"on_each_member's_sign": {"agree": 7, "disagree": 0}, "on_each_pair's_order": {"agree": 21, "disagree": 0}, "mean_difference": -120.0, "mean_absolute_difference_as_percent_of_the_mean_size": 11.7, "mean_absolute_difference_in_changes_between_members_as_percent_of_their_mean_size": 10.4}, "HSE06 against r²SCAN+rVV10": {"on_each_member's_sign": {"agree": 3, "disagree": 0}, "on_each_pair's_order": {"agree": 3, "disagree": 0}, "mean_difference": -187.0, "mean_absolute_difference_as_percent_of_the_mean_size": 12.1, "mean_absolute_difference_in_changes_between_members_as_percent_of_their_mean_size": 10.2}}}, {"quantity": "the film's gap, in eV", "methods_and_checks": ["Single points, in VASP unless another code is named, on r²SCAN+rVV10 structures that the learned potential PET-MAD searched, at 0 K with static nuclei. One-shot HSE06 is HSE06's energy and levels on r²SCAN+rVV10's orbitals, without self-consistency. The crystals' ionisation energies in HSE06, one-shot or self-consistent, against 9 from photoemission on oxides and GaN: 7% off on average (our mark is 10%), and 3 are too large in size; the changes between them are 71% off (mark 50%), and 24 of 27 go the right way. This missed our marks. A search with twice the effort, from another seed, found a lower form, by over 0.02 J/m², in 0 of 40 bare films that keep their phase. The largest gain was 0.00 J/m², or 0% of their mean surface energy. The records give the forms so found, but a film with no such start may have missed as much. One-shot gaps are wider than self-consistent ones by 10% in TiO2, 32% in CeO2, and within 5% of them in our other compounds that had both."], "members": [{"member": "3 layers", "r²SCAN+rVV10": 0.97, "one-shot HSE06": 2.07, "HSE06": 2.05}, {"member": "5 layers", "r²SCAN+rVV10": 1.12, "one-shot HSE06": 2.23, "HSE06": 2.22}, {"member": "7 layers", "r²SCAN+rVV10": 1.15, "one-shot HSE06": 2.27, "HSE06": 2.26}, {"member": "8 layers", "r²SCAN+rVV10": 1.18, "one-shot HSE06": 2.31}, {"member": "10 layers", "r²SCAN+rVV10": 1.19, "one-shot HSE06": 2.32}, {"member": "11 layers", "r²SCAN+rVV10": 1.19, "one-shot HSE06": 2.31}, {"member": "16 layers", "r²SCAN+rVV10": 1.2, "one-shot HSE06": 2.33}], "agreement": {"margin": 0.05, "all methods": {"on_each_member's_sign": {"agree": 7, "disagree": 0}, "on_each_pair's_order": {"agree": 10, "disagree": 0, "too_close_to_tell": 11}}, "one-shot HSE06 against r²SCAN+rVV10": {"on_each_member's_sign": {"agree": 7, "disagree": 0}, "on_each_pair's_order": {"agree": 10, "disagree": 0, "too_close_to_tell": 11}, "mean_difference": 1.12, "mean_absolute_difference_as_percent_of_the_mean_size": 98.0, "mean_absolute_difference_in_changes_between_members_as_percent_of_their_mean_size": 16.1}, "HSE06 against r²SCAN+rVV10": {"on_each_member's_sign": {"agree": 3, "disagree": 0}, "on_each_pair's_order": {"agree": 2, "disagree": 0, "too_close_to_tell": 1}, "mean_difference": 1.1, "mean_absolute_difference_as_percent_of_the_mean_size": 101.5, "mean_absolute_difference_in_changes_between_members_as_percent_of_their_mean_size": 16.7}}}, {"quantity": "the crystal's ionisation energy through the film's faces, as their mean, in eV", "methods_and_checks": ["Single points, in VASP unless another code is named, on r²SCAN+rVV10 structures that the learned potential PET-MAD searched, at 0 K with static nuclei. One-shot HSE06 is HSE06's energy and levels on r²SCAN+rVV10's orbitals, without self-consistency. The crystals' ionisation energies in HSE06, one-shot or self-consistent, against 9 from photoemission on oxides and GaN: 7% off on average (our mark is 10%), and 3 are too large in size; the changes between them are 71% off (mark 50%), and 24 of 27 go the right way. This missed our marks. A search with twice the effort, from another seed, found a lower form, by over 0.02 J/m², in 0 of 40 bare films that keep their phase. The largest gain was 0.00 J/m², or 0% of their mean surface energy. The records give the forms so found, but a film with no such start may have missed as much. One-shot gaps are wider than self-consistent ones by 10% in TiO2, 32% in CeO2, and within 5% of them in our other compounds that had both."], "members": [{"member": "3 layers", "r²SCAN+rVV10": 6.91, "one-shot HSE06": 7.77, "HSE06": 7.7}, {"member": "5 layers", "r²SCAN+rVV10": 6.73, "one-shot HSE06": 7.61, "HSE06": 7.52}, {"member": "7 layers", "r²SCAN+rVV10": 6.65, "one-shot HSE06": 7.52, "HSE06": 7.44}, {"member": "8 layers", "r²SCAN+rVV10": 6.69, "one-shot HSE06": 7.56}, {"member": "10 layers", "r²SCAN+rVV10": 6.61, "one-shot HSE06": 7.49}, {"member": "11 layers", "r²SCAN+rVV10": 6.6, "one-shot HSE06": 7.48}, {"member": "16 layers", "r²SCAN+rVV10": 6.59, "one-shot HSE06": 7.47}], "agreement": {"margin": 0.05, "all methods": {"on_each_member's_sign": {"agree": 7, "disagree": 0}, "on_each_pair's_order": {"agree": 13, "disagree": 0, "too_close_to_tell": 8}}, "one-shot HSE06 against r²SCAN+rVV10": {"on_each_member's_sign": {"agree": 7, "disagree": 0}, "on_each_pair's_order": {"agree": 13, "disagree": 0, "too_close_to_tell": 8}, "mean_difference": 0.874, "mean_absolute_difference_as_percent_of_the_mean_size": 13.1, "mean_absolute_difference_in_changes_between_members_as_percent_of_their_mean_size": 6.9}, "HSE06 against r²SCAN+rVV10": {"on_each_member's_sign": {"agree": 3, "disagree": 0}, "on_each_pair's_order": {"agree": 3, "disagree": 0}, "mean_difference": 0.79, "mean_absolute_difference_as_percent_of_the_mean_size": 11.7, "mean_absolute_difference_in_changes_between_members_as_percent_of_their_mean_size": 0.0}}}, {"quantity": "the mean surface stress, in N/m", "methods_and_checks": ["Single points, in VASP unless another code is named, on r²SCAN+rVV10 structures that the learned potential PET-MAD searched, at 0 K with static nuclei. One-shot HSE06 is HSE06's energy and levels on r²SCAN+rVV10's orbitals, without self-consistency. It hasn't been checked against measurements. A search with twice the effort, from another seed, found a lower form, by over 0.02 J/m², in 0 of 40 bare films that keep their phase. The largest gain was 0.00 J/m², or 0% of their mean surface energy. The records give the forms so found, but a film with no such start may have missed as much."], "members": [{"member": "3 layers", "r²SCAN+rVV10": 2.68}, {"member": "5 layers", "r²SCAN+rVV10": 2.75}, {"member": "7 layers", "r²SCAN+rVV10": 2.78}, {"member": "8 layers", "r²SCAN+rVV10": 2.65}, {"member": "10 layers", "r²SCAN+rVV10": 2.7}, {"member": "11 layers", "r²SCAN+rVV10": 2.75}, {"member": "16 layers", "r²SCAN+rVV10": 2.73}]}]}